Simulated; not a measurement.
{"reaction": "Zr(SiMe3)(OMe)3 → Zr(OMe)3 + SiMe3", "what": "Loss of SiMe3 from trimethoxo(trimethylsilyl)zirconium as a radical, in the gas", "ligands": {"SiMe3": "trimethylsilyl", "OMe": "methoxo"}, "about": "Each species is calculated as one uncharged molecule in vacuum, in its lowest form found, whatever its form in a real solid, liquid or vapour. Molecules are chosen to fill series, and some have never been made.", "series": ["Loss of SiMe3 from M(SiMe3)(OMe)3 as a radical, in the gas", "Loss of X from Zr(OMe)3X as a radical, in the gas", "Loss of SiMe3 from Zr(SiMe3)Z3 as a radical, in the gas"], "method": {"program": "The DFT code, in Gaussian basis sets, with all electrons and scalar relativity (X2C).", "structures": "Shapes, conformers and spins were searched with the learned potential OrbMol-v2. The lowest few of each spin were then relaxed in PBE0-D3(BJ), which also gave the harmonic vibrations. That used x2c-TZVPPall on C and H, and the energies' basis on other atoms.", "energies": "Single points on those structures, each with a search for lower electronic states, in x2c-TZVPPall (quadruple zeta from K on) with added diffuse functions, and with no counterpoise correction. Open shells are unrestricted, and so is a singlet where that lowers it. Each species has the spin that is lowest in ωB97M-V, which is the main method. ωB97M(2) is a double hybrid. Its second-order term can fail badly for a partly filled d shell, above all in the first row.", "CCSD(T)": "On restricted Hartree–Fock orbitals, in x2c-TZVPPall, plus MP2's change on going to x2c-QZVPPall with added diffuse functions. Hf to Hg instead have cc-pwCVTZ-PP and cc-pwCVQZ-PP, with core potentials. The valence is correlated, with any shells just under it, and the rest is frozen. It isn't extrapolated to a complete basis.", "thermal_terms": "An ideal gas at 1 bar, of rigid rotors with PBE0-D3(BJ)'s unscaled harmonic vibrations. The entropy of modes under about 100 cm⁻¹ is damped by Grimme's formula. Only one conformer counts, so entropies and free energies of floppy molecules are rough. All the methods share these terms, and the spin–orbit shift.", "charges_and_bond_orders": "Intrinsic charges and spin populations come from the DFT code's own form of intrinsic atomic orbitals, and bond orders are Wiberg–Mayer indices in similar orbitals.", "spin_orbit_coupling": "Its shift is that of self-consistent two-component PBE0, in a triple-zeta basis with spin–orbit core potentials on heavy atoms. A light degenerate radical has its first-order lowering instead, and a free F, Cl or Br atom has its hydride's shift plus that lowering (an atom's from the DFT code's built-in PBE atom)."}, "check_against_measurements": "This reaction counts as unchecked, as the check had too few cases like it. On 30 measured transition metals' bond enthalpies (nearly all to F, Cl or methyl, and none of them to Zr or Hf), ωB97M-V is off by a mean of 18 kJ/mol (4.8%), and passes the marks that were set beforehand.", "check_of_the_search": "Of 139 random reactions that were searched again, with 2.5 times the effort and other random starts, 0 of 263 species and 2 of 32 saddles came out over 4 kJ/mol lower. The largest fall in a barrier was 41 kJ/mol (13%). The reaction enthalpies moved by a mean of 0.1 kJ/mol (0.04%). That leaves out 1 whose repeat hadn't ended.", "products_less_reactants": {"enthalpy_at_298_K_kJ_per_mol": {"ωB97M-V": 246.6, "PBE0-D3(BJ)": 234.6, "r²SCAN-D4": 221.9, "ωB97M(2)": 243.2, "CCSD(T)": 246.4}, "agreement": "The 5 values agree on its sign. They span 25 kJ/mol, or 10% of ωB97M-V's.", "its_parts_kJ_per_mol": {"ωB97M-V electronic energy": 252.3, "spin–orbit shift": 0.0, "PBE0-D3(BJ) zero-point energy": -4.3, "heating to 298 K": -1.4}, "PBE0-D3(BJ)_entropy_at_298_K_J_per_mol_K": 172, "ωB97M-V_Gibbs_energy_at_1_bar_kJ_per_mol": {"298 K": 195, "500 K": 157, "700 K": 120}, "D3(BJ)_dispersion's_part_of_PBE0's_value_kJ_per_mol": 16.2}, "the_broken_bond_in_PBE0-D3(BJ)": {"ligand": "SiMe3", "distances_Å": {"Zr–Si": 2.766}, "bond_order": 0.83, "relaxed_force_constant_N_per_m": 101, "ligand's_intrinsic_charge_e": -0.27, "ligand's_Bader_charge_e": -0.4, "electronic_energy_to_part_the_unrelaxed_fragments_kJ_per_mol": 253, "their_relaxation_afterwards_kJ_per_mol": {"the rest": -8, "the ligand": -5}}, "ceilings_on_the_rate": {"method": "A rough ceiling, as no path was searched: the equilibrium constant, times the rate at which the two products would rejoin if every collision of hard spheres 5 Å across did so, and at most kT/h. A barrier to rejoining, a change of spin or the need to line up makes the real rate lower, perhaps by powers of ten. It's the forward rate alone, in the high-pressure limit, so a small molecule at a reactor's pressure can be far slower, and a surface far faster. The rates aren't checked against measurements, and an error of 10 kJ/mol changes one 8-fold at 300 °C. The methods share their entropies, whose error can be tenfold too, and isn't in the spread.", "200 °C": {"log10_of_the_rate_per_s": {"ωB97M-V": -8.2, "PBE0-D3(BJ)": -6.9, "r²SCAN-D4": -5.5, "ωB97M(2)": -7.8, "CCSD(T)": -8.2}, "spread_across_methods_in_powers_of_ten": 2.7, "in_ωB97M-V": {"set_by": "the products' parting", "ΔH_kJ_per_mol": 244, "log10_of_the_prefactor_of_exp(−ΔH/RT)_per_s": 18.7}}, "300 °C": {"log10_of_the_rate_per_s": {"ωB97M-V": -3.4, "PBE0-D3(BJ)": -2.3, "r²SCAN-D4": -1.2, "ωB97M(2)": -3.1, "CCSD(T)": -3.4}, "spread_across_methods_in_powers_of_ten": 2.3, "in_ωB97M-V": {"set_by": "the products' parting", "ΔH_kJ_per_mol": 242, "log10_of_the_prefactor_of_exp(−ΔH/RT)_per_s": 18.7}}, "400 °C": {"log10_of_the_rate_per_s": {"ωB97M-V": 0.0, "PBE0-D3(BJ)": 0.9, "r²SCAN-D4": 1.9, "ωB97M(2)": 0.2, "CCSD(T)": 0.0}, "spread_across_methods_in_powers_of_ten": 1.9, "in_ωB97M-V": {"set_by": "the products' parting", "ΔH_kJ_per_mol": 241, "log10_of_the_prefactor_of_exp(−ΔH/RT)_per_s": 18.6}}}, "species": [{"species": "Zr(SiMe3)(OMe)3", "name": "trimethoxo(trimethylsilyl)zirconium", "formula": "C6H18O3SiZr", "spin": "singlet", "starts_relaxed": {"by the learned potential": 32, "by DFT, until clearly higher": 3}, "in_PBE0-D3(BJ)": {"bonds_to_the_centre": [{"ligand": "SiMe3", "count": 1, "distances_Å": {"Zr–Si": 2.766}, "bond_order": 0.83, "relaxed_force_constant_N_per_m": 101, "ligand's_intrinsic_charge_e": -0.27}, {"ligand": "OMe", "count": 3, "distances_Å": {"Zr–O": 1.916}, "bond_order": 1.0, "relaxed_force_constant_N_per_m": 384, "ligand's_intrinsic_charge_e": -0.36}], "angles_degrees": {"O–Zr–O": [116], "O–Zr–Si": [102]}, "centre's_charge_e": {"intrinsic": 1.36, "Bader": 2.35}, "dipole_moment_D": 2.72, "highest_filled_level_eV": -5.73, "orbital_gap_eV": 5.33, "zero_point_energy_kJ_per_mol": 616.4, "entropy_at_298_K_J_per_mol_K": 635, "strongest_harmonic_infrared_bands_[cm⁻¹,km/mol]": [[531, 195], [857, 213], [1207, 1294], [1251, 194], [3011, 350]], "atoms_Å": "Zr 0.000 0.000 0.000; C -3.768 -0.442 0.857; Si -2.115 -1.288 1.232; C -1.924 -1.314 3.116; C -2.278 -3.090 0.670; H -4.592 -0.964 1.354; H -3.973 -0.435 -0.216; H -3.770 0.594 1.203; H -2.772 -1.823 3.585; H -1.876 -0.300 3.521; H -1.012 -1.835 3.416; H -2.444 -3.156 -0.407; H -1.375 -3.659 0.902; H -3.121 -3.577 1.171; C -0.870 0.077 -3.185; O -0.544 0.011 -1.837; H -0.773 1.101 -3.559; H -1.903 -0.248 -3.341; H -0.214 -0.571 -3.776; C 0.056 2.948 1.488; O -0.005 1.702 0.877; H 0.659 3.642 0.894; H 0.504 2.869 2.484; H -0.947 3.371 1.595; C 2.598 -1.925 0.670; O 1.474 -1.147 0.422; H 3.127 -2.153 -0.260; H 3.289 -1.406 1.342; H 2.308 -2.870 1.139"}}, {"species": "Zr(OMe)3", "name": "trimethoxozirconium", "formula": "C3H9O3Zr", "spin": "doublet", "⟨S²⟩_in_ωB97M-V": 0.751, "starts_relaxed": {"by the learned potential": 32, "by DFT, until clearly higher": 1}, "in_PBE0-D3(BJ)": {"bonds_to_the_centre": [{"ligand": "OMe", "count": 3, "distances_Å": {"Zr–O": 1.922}, "bond_order": 0.99, "relaxed_force_constant_N_per_m": 376, "ligand's_intrinsic_charge_e": -0.39}], "angles_degrees": {"O–Zr–O": [120]}, "centre's_charge_e": {"intrinsic": 1.18, "Bader": 2.04}, "centre's_intrinsic_spin_population": 1.05, "dipole_moment_D": 0.02, "highest_filled_level_eV": -4.37, "orbital_gap_eV": 3.2, "zero_point_energy_kJ_per_mol": 324.6, "entropy_at_298_K_J_per_mol_K": 470, "strongest_harmonic_infrared_bands_[cm⁻¹,km/mol]": [[526, 232], [1181, 38], [1207, 1422], [3007, 354], [3076, 207]], "atoms_Å": "Zr 0.000 0.000 0.000; C -3.122 -0.926 0.592; O -1.811 -0.550 0.332; H -3.511 -0.404 1.472; H -3.182 -2.003 0.779; H -3.768 -0.691 -0.260; C 1.461 -0.836 -2.849; O 0.862 -0.477 -1.650; H 1.580 0.039 -3.496; H 0.855 -1.576 -3.383; H 2.452 -1.267 -2.674; C 1.647 1.797 2.238; O 0.945 1.039 1.312; H 1.871 1.204 3.130; H 1.061 2.669 2.547; H 2.593 2.152 1.817"}}, {"species": "SiMe3", "name": "trimethylsilyl radical", "formula": "C3H9Si", "smiles": "C[Si](C)C", "spin": "doublet", "⟨S²⟩_in_ωB97M-V": 0.751}], "run_times": ["search over shapes, conformers and spins, with the learned potential OrbMol-v2, 3 runs (13 to 29 atoms): 19 to 146 s each on 4 vCPUs (AMD EPYC).", "PBE0-D3(BJ) relaxations and vibrations, in the DFT code (29 atoms): 525 s on 16 vCPUs (AMD EPYC).", "single points in four functionals, with PBE0's charges and bond orders, in the DFT code (29 atoms): 203 s on 16 vCPUs (AMD EPYC).", "PBE0-D3(BJ) relaxations and vibrations, in the DFT code (16 atoms): 295 s on 8 vCPUs (AMD EPYC).", "single points in four functionals, with PBE0's charges and bond orders, in the DFT code (16 atoms): 196 s on 8 vCPUs (AMD EPYC).", "PBE0-D3(BJ) relaxations and vibrations, in the DFT code (13 atoms): 36 s on 4 vCPUs (AMD EPYC).", "single points in four functionals, with PBE0's charges and bond orders, in the DFT code (13 atoms): 38 s on 4 vCPUs (AMD EPYC).", "PBE0 single points without and with spin–orbit coupling, in the DFT code (29 atoms): 42 s on 8 vCPUs (AMD EPYC).", "CCSD(T) in a triple-zeta basis, and MP2 in a quadruple-zeta one, in the DFT code (29 atoms): 67 s on one H200.", "PBE0 single points without and with spin–orbit coupling, in the DFT code, 2 runs (13 to 16 atoms): 22 to 193 s each on 4 vCPUs (AMD EPYC).", "CCSD(T) in a triple-zeta basis, and MP2 in a quadruple-zeta one, in the DFT code, in which at least one calculation stopped for want of memory (16 atoms): 143 s on 16 vCPUs (AMD EPYC).", "CCSD(T) in a triple-zeta basis, and MP2 in a quadruple-zeta one, in the DFT code (16 atoms): 980 s on 32 vCPUs (AMD EPYC).", "CCSD(T) in a triple-zeta basis, and MP2 in a quadruple-zeta one, in the DFT code (13 atoms): 49 s on 16 vCPUs (AMD EPYC).", "PBE0-D3(BJ) single points of the two unrelaxed fragments, in the DFT code (16 atoms): 11 s on 8 vCPUs (AMD EPYC)."]}